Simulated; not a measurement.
{"material": "amorphous SiO₂/largely crystalline HfO₂ with an oxide layer of 75% La and 25% Rb", "family": "dipole layers between amorphous silica and largely crystalline hafnia", "design": {"dopant": "Rb", "codopant": "La", "share": 75}, "added_cations_1e14_per_cm2": {"La": 5.44, "Rb": 1.81}, "method": "Learned potentials made this structure. NEP89 quenched the two films, and PET-MAD relaxed them, and then, with every mass set to 25 u, melted the middle of the stack at 5000 K, held it at 3200 K for 4.5 ps, cooled it to 1400 K in 9 ps and then to 100 K, and relaxed it. r²SCAN at 500 eV (PAW, Γ point, dipole correction) then relaxed it for up to 12 steps, towards 0.12 eV/Å. Atoms tagged 0 stayed where the potentials put them, and those tagged 2 moved as one body. The undoped stacks' and crystalline oxides' values were calculated beforehand in the DFT code, with the same PAW files. A threshold shift is the vacuum step of a blank, which is the same stack with a layer of HfO₂, less this stack's.", "check_against_measurements": "This method missed its check: for six elements, differences between mean shifts were 0.32 V off, where 0.25 was allowed and predicting no change gives 0.44. That supports a large change's direction, and not its size. The other quantities are unchecked. No measured shift was compared for Rb.", "limits": "There is no silicon channel, gate metal or fixed charge, and the layer was put at the interface by hand. The potentials have no explicit long-range electrostatics. PET-MAD's energies favour large dipoles more than r²SCAN's do, so it probably exaggerates differences between layers. The slab's free faces can set its gap. The melt's height is fixed by an assumed volume for each oxide, which the added thickness mostly repeats.", "note": "This is one small glass. Its step scatters from glass to glass by 0.6 to 1.2 V, depending on the layer, so only the mean of many is a prediction. A state's shares are as the DFT code divides it among the atoms, and another division would give other shares.", "zero_of_the_shifts": "The blank only adds HfO₂ to HfO₂, which should shift nothing, yet its vacuum step lies 0.26 ± 0.05 V from that of the stack with no layer, for an unknown cause. So the zero of these shifts is unsure by about that much, and those from the blank were mostly more negative than the measured ones.", "threshold_shift_of_all_cells_V": {"mean": -1.153, "standard_error": 0.085, "cells": 126, "mean_from_the_stack_with_no_layer": -0.885}, "r2SCAN": {"vacuum_step_hafnia_less_silica_eV": -0.023, "slab_gap_eV": 3.769, "highest_filled_state_shares": {"Si": 0.0, "O": 0.94, "Hf": 0.05, "La": 0.01, "Rb": 0.0}, "lowest_empty_state_shares": {"Si": 0.34, "O": 0.58, "Hf": 0.01, "La": 0.04, "Rb": 0.04}, "threshold_shift_V": -2.069, "largest_force_left_eV_per_angstrom": 0.073, "dopants": {"La": {"effective_coordination_number": 5.55, "oxygen_bond_angstrom": 2.432, "share_of_its_oxygens_on_Si": 0.44, "share_of_its_oxygens_on_Hf": 0.63}, "Rb": {"effective_coordination_number": 7.18, "oxygen_bond_angstrom": 2.888, "share_of_its_oxygens_on_Si": 0.93, "share_of_its_oxygens_on_Hf": 0.13}}, "Si_O_Si_bridges": 41, "oxygens_on_one_Si": 13, "O_O_bonds": 0}, "structure_from_the_learned_potentials": {"cell_angstrom": [10.5, 10.5, 29.0], "elements": "Si O Si Si Si O O O O Si O O Si O O O O O Si O O Si O O Si Si O Si O Si O O O O Si O O Si O Si O O O Si Si O Si Si Si O Si O O O Si O O O O O O O O Si O O O O O Si O O O Hf Hf Hf Hf Hf Hf O Hf O Hf O O O O O Hf Hf O O O O Hf O O O Hf O O O O O Hf O O O O Hf Hf Hf Hf O O O O O O O O Hf O Hf O O O Hf O O O O Hf O O O O Hf O Hf O O Hf O La Rb La O O O O O O La La O La O Rb La O O", "tags": "111101100011101111100011001001100010010001111001001111000110010000110111121221211111212122211222211112121211212212112211112112211122112222221222111111111111111111", "positions_angstrom": [[7.326, 8.569, 11.643], [8.216, 9.888, 11.696], [10.397, 9.79, 14.987], [2.666, 7.907, 9.142], [8.864, 7.868, 6.183], [0.232, 0.278, 11.281], [3.37, 9.348, 9.172], [5.533, 2.681, 6.52], [7.373, 4.471, 5.88], [2.384, 2.802, 8.736], [0.765, 0.51, 14.263], [9.251, 3.833, 10.145], [0.503, 6.923, 10.756], [10.433, 10.126, 8.411], [5.203, 0.233, 10.458], [8.758, 1.088, 9.689], [0.817, 5.4, 10.328], [3.16, 1.53, 9.455], [8.293, 7.363, 9.223], [9.747, 3.645, 5.231], [7.304, 3.575, 8.324], [9.928, 2.061, 5.612], [7.211, 8.18, 10.071], [8.021, 7.393, 12.522], [4.35, 5.27, 8.64], [6.373, 3.944, 7.031], [3.402, 10.09, 12.291], [0.784, 9.171, 7.399], [3.167, 4.187, 8.521], [5.116, 1.23, 14.484], [0.582, 3.465, 12.206], [6.188, 0.344, 5.502], [8.029, 0.079, 7.347], [1.421, 7.861, 8.085], [0.294, 3.91, 10.724], [2.064, 2.247, 7.272], [4.922, 0.519, 7.854], [3.985, 4.598, 11.534], [10.311, 8.581, 6.262], [8.949, 4.845, 6.013], [3.718, 6.763, 8.72], [3.057, 6.524, 17.962], [5.802, 8.796, 12.157], [8.542, 4.49, 8.868], [4.146, 0.259, 9.228], [1.906, 10.106, 6.716], [2.13, 1.106, 6.139], [9.187, 0.639, 11.269], [5.07, 1.144, 6.354], [5.334, 5.141, 7.372], [4.948, 10.177, 11.992], [5.64, 0.742, 13.018], [3.678, 3.082, 11.535], [7.819, 5.828, 9.377], [7.746, 10.481, 5.741], [3.649, 1.097, 5.556], [9.071, 6.394, 5.508], [4.865, 5.062, 10.222], [0.14, 6.973, 12.314], [9.815, 1.931, 7.24], [0.899, 1.515, 5.141], [3.715, 5.496, 12.77], [9.45, 4.824, 7.57], [9.256, 0.728, 8.179], [8.181, 7.773, 7.668], [7.981, 8.925, 5.301], [1.942, 7.665, 10.576], [8.751, 1.754, 12.364], [8.751, 1.072, 5.024], [9.411, 7.208, 13.36], [9.784, 7.517, 9.856], [1.108, 2.943, 9.682], [8.509, 9.318, 19.777], [7.097, 9.288, 23.547], [9.956, 5.474, 16.199], [8.847, 6.704, 22.448], [5.344, 1.452, 22.445], [3.688, 5.715, 19.654], [5.345, 6.701, 22.449], [9.757, 3.517, 16.388], [8.657, 7.678, 18.549], [9.782, 8.592, 14.088], [9.406, 2.664, 18.465], [3.182, 9.192, 17.567], [1.844, 0.083, 23.916], [0.678, 3.815, 18.809], [0.1, 5.295, 21.969], [7.498, 2.903, 17.985], [0.096, 9.291, 23.548], [1.845, 6.702, 22.452], [0.092, 0.044, 21.964], [3.634, 3.736, 19.53], [1.656, 9.102, 19.694], [3.594, 0.04, 21.961], [0.096, 4.038, 23.55], [7.097, 2.565, 22.158], [1.843, 2.889, 23.973], [5.507, 5.025, 18.256], [10.422, 10.251, 19.626], [5.139, 9.41, 19.54], [8.917, 6.647, 20.246], [8.847, 8.14, 23.975], [8.878, 1.298, 20.03], [5.345, 0.081, 23.918], [6.13, 6.159, 16.781], [0.097, 7.821, 22.157], [3.699, 2.054, 14.416], [0.393, 1.173, 18.19], [8.844, 0.081, 23.922], [5.223, 9.208, 17.281], [8.847, 1.453, 22.447], [3.596, 9.288, 23.546], [2.252, 2.585, 18.806], [1.845, 8.142, 23.976], [4.742, 0.05, 15.599], [5.348, 6.376, 20.423], [7.098, 0.038, 21.962], [3.595, 7.814, 22.16], [1.885, 1.223, 20.341], [6.472, 0.298, 17.768], [1.806, 6.265, 20.348], [6.841, 0.071, 19.727], [0.095, 2.572, 22.155], [1.577, 7.783, 17.489], [10.244, 8.855, 18.085], [7.096, 7.815, 22.158], [8.842, 5.33, 23.919], [3.295, 10.18, 19.795], [6.371, 2.058, 15.091], [8.957, 4.03, 19.878], [5.346, 2.889, 23.972], [3.592, 5.288, 21.966], [0.009, 5.381, 19.902], [5.677, 1.615, 20.299], [7.093, 5.289, 21.964], [3.595, 2.566, 22.158], [5.344, 5.33, 23.922], [3.594, 4.037, 23.549], [8.847, 2.889, 23.975], [1.843, 1.454, 22.444], [8.182, 6.156, 16.928], [5.346, 8.14, 23.972], [7.096, 4.036, 23.547], [1.845, 5.332, 23.928], [3.146, 4.589, 15.199], [2.84, 7.916, 13.702], [5.44, 2.531, 17.276], [1.318, 6.255, 15.903], [5.095, 7.652, 15.999], [2.671, 2.98, 16.821], [5.249, 4.696, 15.671], [9.32, 5.95, 14.355], [6.722, 7.936, 17.97], [1.898, 1.426, 12.229], [6.644, 4.075, 20.048], [10.439, 6.388, 18.089], [2.41, 0.644, 16.132], [1.104, 9.088, 15.875], [6.583, 2.639, 10.96], [8.72, 2.012, 14.626], [3.574, 1.059, 18.323], [9.175, 0.087, 15.663]]}, "structure_after_r2SCAN": {"cell_angstrom": [10.5, 10.5, 29.0], "elements": "Si O Si Si Si O O O O Si O O Si O O O O O Si O O Si O O Si Si O Si O Si O O O O Si O O Si O Si O O O Si Si O Si Si Si O Si O O O Si O O O O O O O O Si O O O O O Si O O O Hf Hf Hf Hf Hf Hf O Hf O Hf O O O O O Hf Hf O O O O Hf O O O Hf O O O O O Hf O O O O Hf Hf Hf Hf O O O O O O O O Hf O Hf O O O Hf O O O O Hf O O O O Hf O Hf O O Hf O La Rb La O O O O O O La La O La O Rb La O O", "tags": "111101100011101111100011001001100010010001111001001111000110010000110111121221211111212122211222211112121211212212112211112112211122112222221222111111111111111111", "positions_angstrom": [[7.317, 8.698, 11.624], [8.198, 10.018, 11.636], [10.482, 10.013, 14.852], [2.678, 7.918, 9.129], [8.864, 7.868, 6.183], [0.26, 0.388, 11.293], [3.396, 9.351, 9.165], [5.533, 2.681, 6.52], [7.373, 4.471, 5.88], [2.384, 2.802, 8.736], [0.726, 0.866, 14.251], [9.241, 3.851, 10.136], [0.48, 6.96, 10.671], [10.433, 10.126, 8.411], [5.228, 0.291, 10.444], [8.779, 1.146, 9.669], [0.763, 5.462, 10.152], [3.148, 1.53, 9.457], [8.266, 7.4, 9.23], [9.747, 3.645, 5.231], [7.304, 3.575, 8.324], [9.928, 2.061, 5.612], [7.187, 8.229, 10.07], [8.052, 7.571, 12.525], [4.35, 5.27, 8.64], [6.373, 3.944, 7.031], [3.401, 10.228, 12.256], [0.784, 9.171, 7.399], [3.167, 4.187, 8.521], [5.132, 1.496, 14.418], [0.613, 3.637, 12.158], [6.188, 0.344, 5.502], [8.029, 0.079, 7.347], [1.421, 7.861, 8.085], [0.294, 3.986, 10.662], [2.064, 2.247, 7.272], [4.922, 0.519, 7.854], [4.051, 4.699, 11.516], [10.311, 8.581, 6.262], [8.949, 4.845, 6.013], [3.718, 6.763, 8.72], [3.185, 6.788, 17.736], [5.803, 8.911, 12.168], [8.53, 4.509, 8.866], [4.153, 0.274, 9.237], [1.906, 10.106, 6.716], [2.13, 1.106, 6.139], [9.216, 0.743, 11.264], [5.07, 1.144, 6.354], [5.334, 5.141, 7.372], [4.955, 10.292, 11.999], [5.648, 0.879, 12.992], [3.685, 3.201, 11.466], [7.826, 5.855, 9.386], [7.746, 10.481, 5.741], [3.649, 1.097, 5.556], [9.071, 6.394, 5.508], [4.929, 5.106, 10.188], [0.117, 6.934, 12.224], [9.815, 1.931, 7.24], [0.899, 1.515, 5.141], [3.812, 5.644, 12.716], [9.45, 4.824, 7.57], [9.256, 0.728, 8.179], [8.181, 7.773, 7.668], [7.981, 8.925, 5.301], [1.932, 7.695, 10.554], [8.777, 1.872, 12.342], [8.751, 1.072, 5.024], [9.479, 7.409, 13.285], [9.761, 7.612, 9.826], [1.101, 2.973, 9.662], [8.682, 9.844, 19.59], [7.268, 9.85, 23.442], [10.055, 5.774, 16.156], [9.018, 7.266, 22.343], [5.516, 2.015, 22.34], [3.855, 6.196, 19.535], [5.516, 7.264, 22.344], [9.849, 3.816, 16.304], [8.861, 8.18, 18.418], [10.046, 8.821, 13.826], [9.573, 3.118, 18.435], [3.24, 9.561, 17.606], [2.015, 0.645, 23.811], [0.845, 4.303, 18.702], [0.271, 5.858, 21.864], [7.658, 3.288, 17.962], [0.267, 9.853, 23.442], [2.016, 7.265, 22.347], [0.263, 0.607, 21.858], [3.822, 4.22, 19.438], [1.824, 9.701, 19.947], [3.765, 0.602, 21.856], [0.267, 4.601, 23.444], [7.268, 3.128, 22.052], [2.014, 3.451, 23.868], [5.671, 5.512, 18.175], [10.621, 10.73, 19.596], [5.307, 9.899, 19.478], [9.117, 7.184, 20.123], [9.018, 8.702, 23.87], [9.082, 1.806, 20.001], [5.516, 0.643, 23.813], [6.302, 6.606, 16.689], [0.268, 8.383, 22.052], [3.693, 2.255, 14.286], [0.568, 1.619, 18.1], [9.015, 0.644, 23.817], [5.325, 9.628, 17.254], [9.018, 2.015, 22.342], [3.767, 9.851, 23.441], [2.435, 3.097, 18.708], [2.016, 8.705, 23.871], [4.796, 0.4, 15.607], [5.483, 6.929, 20.299], [7.269, 0.601, 21.857], [3.766, 8.377, 22.055], [2.081, 1.812, 20.25], [6.602, 0.735, 17.667], [1.983, 6.808, 20.196], [6.992, 0.566, 19.626], [0.266, 3.135, 22.05], [1.721, 8.084, 17.301], [10.585, 9.261, 18.094], [7.268, 8.378, 22.053], [9.014, 5.893, 23.814], [3.457, 10.702, 19.771], [6.4, 2.371, 14.936], [9.131, 4.546, 19.779], [5.517, 3.451, 23.867], [3.763, 5.85, 21.861], [0.188, 5.885, 19.802], [5.841, 2.131, 20.179], [7.264, 5.852, 21.859], [3.766, 3.128, 22.053], [5.515, 5.892, 23.816], [3.765, 4.6, 23.444], [9.018, 3.452, 23.87], [2.014, 2.017, 22.339], [8.343, 6.552, 16.896], [5.517, 8.702, 23.867], [7.267, 4.599, 23.442], [2.016, 5.894, 23.823], [3.314, 5.106, 15.258], [2.613, 8.042, 13.417], [5.589, 2.941, 17.2], [1.397, 6.584, 15.746], [5.158, 8.051, 15.987], [2.847, 3.41, 16.708], [5.48, 5.103, 15.598], [9.347, 6.241, 14.362], [6.917, 8.421, 17.829], [1.932, 1.61, 12.232], [6.821, 4.599, 19.958], [10.589, 6.808, 17.946], [2.452, 1.01, 16.143], [1.23, 9.372, 15.712], [6.603, 2.706, 10.995], [8.792, 2.16, 14.622], [3.708, 1.515, 18.209], [9.162, 0.117, 15.534]]}, "run_times": ["melt and quench of 2 cells with the learned potential PET-MAD, 64 runs (162 atoms): 1,971 to 5,144 s each on 4 vCPUs (AMD EPYC, Intel Xeon).", "r²SCAN relaxation, 126 runs (162 atoms): 99 to 1,410 s each on 16 vCPUs (AMD EPYC, Intel Xeon).", "HSE06 single point, 4 runs (162 atoms): 381 to 1,614 s each on 16 vCPUs (AMD EPYC, Intel Xeon)."]}